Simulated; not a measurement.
{"formula": "Tl2SiF6", "space_group": "Fm-3m", "property": "orbital make-up of the electronic states", "method": {"name": "r²SCAN, with Löwdin's projections of the states", "program": "our DFT code", "known_error": "In our tests on 61 crystals, our DFT code and VASP agreed within 0.05 eV on a centre and 1 point on a share nine times in ten, but another choice of orbitals often changes a share by 10 to 60% of itself, and typically moves a centre by 0.1 eV, or by 0.3 for an early metal's d and 0.7 for a metal's p."}, "notes": ["Our DFT code projects the states on free atoms' orbitals, made orthogonal by Löwdin's method, and our own script averages over energy, so counts and shares are approximate.", "A shell's centre is the mean energy of the middle 80% of its filled states, over all its element's atoms, and its marks are the means around their 10% and 90% points. Its count includes its share of the bonds, so a formally empty shell has one too.", "What a shell has below the lowest energy that is counted, as in the 2s bands of N, O and F, is left out, so its count can be short.", "Energies are from the valence-band top, and states are counted down to −12 eV, or −17 for Tl 6s. A shell may have gaps between its marks, so its centre is a mean and needn't be a level. Weight in a distant band can pull a mark far out, and the centre too.", "The shares of the highest filled and the lowest empty state are means over any states that are degenerate with them. Those within 0.3 eV can differ, since a flatter band nearby can outweigh that state.", "The rest of the states lies in shells that aren't named, such as most elements' outer s, or in no orbital, as between the atoms.", "These states are calculated without spin–orbit coupling, which would split Tl 6p.", "The remaining notes are on the crystal's structure and ground state.", "Without spin–orbit coupling, the gap in r²SCAN of a halide of Tl or Pb is typically about 10% too narrow.", "With spin–orbit coupling a gap in r²SCAN is usually too narrow, so it needn't be nearer the real one than the gap without."], "values": {"filled_shells": {"Tl 6s": {"electrons_per_atom": 1.9, "centre_eV": -1.31, "lower_mark_eV": -4.2, "upper_mark_eV": -0.2}, "Tl 6p": {"electrons_per_atom": 0.4, "centre_eV": -3.06, "lower_mark_eV": -4.6, "upper_mark_eV": -1.4}, "Si 3p": {"electrons_per_atom": 0.7, "centre_eV": -4.98, "lower_mark_eV": -5.1, "upper_mark_eV": -4.9}, "F 2p": {"electrons_per_atom": 5.6, "centre_eV": -2.96, "lower_mark_eV": -5.3, "upper_mark_eV": -1.3}}, "shares_within_0.3_eV_of_the_valence_band_top_percent": {"Tl 6s": 61, "F 2p": 38, "Tl 6p": 1, "the rest": 1}, "shares_within_0.3_eV_of_the_conduction_band_bottom_percent": {"Tl 6p": 85, "F 2p": 3, "the rest": 11}, "shares_of_the_highest_filled_state_percent": {"Tl 6s": 54, "F 2p": 45, "the rest": 1}, "shares_of_the_lowest_empty_state_percent": {"Tl 6p": 85, "F 2p": 3, "the rest": 12}}, "structure": {"cell": {"a": 8.442}, "sites": [["Tl", "8c", 0.25, 0.25, 0.25], ["Si", "4a", 0, 0, 0], ["F", "24e", 0.2013, 0, 0]], "relaxed_in": "r²SCAN", "starting_structure": "a calculated one from the Materials Project"}, "ground_state": {"method": "r²SCAN", "program": "our DFT code", "energy_above_hull_meV_per_atom": 0, "magnetic_order": "none"}, "run_times": {"this_property": ["Our DFT code, r²SCAN single point with density of states (9 atoms, 5×5×5 k-mesh, 12×12×12 k-mesh for the density of states): 5 s on 16 vCPUs (AMD EPYC)."]}}